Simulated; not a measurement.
{"formula": "Hf2FeAl3", "space_group": "R-3m", "property": "electric field gradients and quadrupole couplings", "method": {"name": "r²SCAN", "program": "dft", "known_error": "In our tests on 74 crystals, none a known magnet or with a U, 83 quadrupole couplings lay typically 10% from the measured ones, but small ones can be far off, and in four salts with nearly degenerate d orbitals Fe's Mössbauer splittings were mostly 1.6 to 3 times too large."}, "notes": ["The gradients are for atoms at rest. Vzz is the tensor's principal value of largest size. A coupling is the size of eQVzz/h, for the isotope's tabulated quadrupole moment Q (Stone, IAEA, INDC(NDS)-0833, 2021).", "Spin–orbit coupling is left out, which can move the gradients at and beside Hf. In our tests it moved some heavy elements' by next to nothing, and Bi's in Bi₂Se₃ by over half.", "The gradients are those of the magnetic state, whose order, uneven filling of the orbitals or slight distortion can give a site a gradient or an asymmetry that the structure's symmetry forbids. Where it makes a site's atoms differ, the largest is given. An NQR line leaves out the hyperfine field of that order, which would split it.", "The remaining notes are on the crystal's structure and ground state.", "r²SCAN puts the magnetic metals Cr, Fe and Co too low in energy beside many of their compounds, so one that has been made can seem unstable, most of all where that element is among its competing phases.", "r²SCAN can give a metal moments that are too large, or that the real one lacks, and can choose the wrong order."], "caution": "Some of these results are doubtful; see the notes after them.", "values": {"sites": {"Hf": {"Vzz_1e21_V_per_m2": 1.83, "asymmetry": 0.0, "isotope": "177Hf", "quadrupole_coupling_size_MHz": 149, "highest_NQR_line_MHz": 31.9}, "Fe": {"Vzz_1e21_V_per_m2": 2.86, "asymmetry": 0.0}, "Al": {"Vzz_1e21_V_per_m2": -1.47, "asymmetry": 0.28, "Vzz_axis": "at 27° to its shortest bond (to Fe)", "isotope": "27Al", "quadrupole_coupling_size_MHz": 5.22, "highest_NQR_line_MHz": 1.54}}}, "structure": {"cell": {"a": 5.215, "c": 12.574}, "sites": [["Hf", "6c", 0, 0, 0.373], ["Fe", "3a", 0, 0, 0], ["Al", "9d", 0.5, 0, 0.5]], "relaxed_in": "r²SCAN", "starting_structure": "a calculated one, made by putting other elements into a structure from the Materials Project or the Crystallography Open Database and relaxing it with the learned potential PET-OMat"}, "ground_state": {"method": "r²SCAN", "program": "dft", "energy_above_hull_meV_per_atom": 7, "magnetic_order": "ferromagnetic"}, "notes_on_the_results": {"notes": ["By Löwdin's projections, Al's p orbital along the axis of Vzz holds 0.97 electrons, and the two across it 0.77 each on average. These counts move charge from anions to cations, so they compare only between sites with like neighbours, and to about 0.03 electron. In our tests an imbalance of under 0.2 electron followed the gradient poorly.", "At Hf and Fe, a coarser mesh of k-points may change the gradient by up to a quarter, or by 0.04 × 10²¹ V/m² where it is small.", "The remaining notes are on the crystal's structure and ground state.", "The crystal lies 7 meV per atom above another structure of this formula, one from Alexandria in space group P6_3/mmc."]}, "run_times": {"this_property": ["r²SCAN single point with electric field gradients, 2 runs (6 atoms, spin-polarised): 28 s (2,000 k-points) and 51 s (16×16×16 k-mesh) on 16 vCPUs (AMD EPYC).", "r²SCAN single point (6 atoms, 1,024 k-points, spin-polarised): 55 s on 4 vCPUs (AMD EPYC).", "Together these used 25 vCPU-minutes."]}}